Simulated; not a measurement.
{"material": "amorphous Ga₀.₈Zn₀.₂O₁.₄ on InP", "family": "amorphous insulators on silicon, germanium and other cubic channels", "design": {"channel": "InP", "host": "Ga", "guest": "Zn", "share": 0.2, "nitrogen": 0}, "what": "one periodic stack of amorphous Ga₀.₈Zn₀.₂O₁.₄ and InP(001), with two interfaces", "formula": "Ga60In48Zn15O117P40", "method": "A stack is periodic, with two abrupt interfaces on InP(001), and has no native oxide, interlayer, hydrogen or fixed charge. Both of the channel's faces end in In. The insulator has just enough extra anions to take the electrons of the faces' cut bonds. The insulator was melted and quenched between the faces by the learned potential PET-MAD, with every mass set to 25 u, under restraints that keep the channel whole, its back bonds free of anions, the anions apart and the film unpolarised. Then r²SCAN relaxed it for up to about eight steps at one k-point, with the channel's inner planes held, and lined up the two sides by the potentials at their atoms. The insulator's edges are medians over 6 cells of the glass alone, which PET-MAD quenched and r²SCAN relaxed. They are from PBE0 with 1/ε∞ of exact exchange, in one snapshot of PET-MAD's zero-point and 300 K vibrations. The channel's edges are HSE06's at r²SCAN's lattice, with the valence edge raised as spin–orbit coupling raises r²SCAN's. The code is our DFT code, but for the channel's lattice and spin–orbit shift and the glass's ε∞, which are VASP's.", "check_against_measurements": {"summary": "This method failed its check, against internal photoemission from one group on 12 channels and photoemission from seven groups on silicon. Between channels, a change in the insulator's conduction edge over the channel's valence edge was 0.68 eV off (root mean square), where 0.5 was allowed and predicting no change gives 0.70. A change of insulator was 0.69 eV off for electrons, against 0.64, and 0.87 for holes, against 0.92. Without silica, both were about twice as far off as predicting no change. Against internal photoemission, the conduction edges of insulators other than silica lay 0.5 eV too low on silicon, on average, and 0.5 eV too high on germanium. Barriers for holes were 0.7 eV too high on average, and Al₂O₃'s and HfO₂'s on silicon 0.9 to 2.3 eV too high. Nine of the alloy channels weren't compared, SiGe among them. The channel's gap, which the barrier for electrons subtracts, is unchecked, as are the density, the permittivity and the bonds.", "properties": {}}, "caveats": ["The potential feels no long-range field, and it sets where the ions near the interface end up, and so the interface's dipole. Melting eight pairs again in r²SCAN moved their mean barriers by up to 0.7 eV, and the standard errors leave that out.", "A stack has a gap if r²SCAN gives it over 0.3 eV at its one k-point. The others are averaged in, and the mean is unsound if they are the majority.", "By our own rule, a cell is partly crystallised if its cations' strongest Bragg peak is over half a perfect crystal's. Glassy ones have 0.15 to 0.4 of it, and some lie between.", "The hybrid's gaps of these glasses can miss those of real films by about 2 eV either way. Silica's is 9.9 eV against a measured 8.9 (Afanas'ev and Stesmans, 2000)."], "this_stack": {"electron_barrier_ev": 0.3, "hole_barrier_ev": 3.011, "r2scan_gap_at_one_k_point_ev": 1.159}, "mean_of_all_stacks": {"electron_barrier_ev": 0.401, "hole_barrier_ev": 2.91, "percent_with_a_gap": 100.0}, "partly_crystallised": false, "strongest_bragg_peak_of_the_cations": 0.162, "mean_atom_of_the_channel_faces": {"bonds_to_insulator_anions": 2.375, "bonds_to_insulator_cations": 0.562, "bonds_along_the_face": 0.0, "share_with_under_four_bonds": 0.0}, "largest_force_left_ev_angstrom": 0.12, "quench_ps": 14.7, "structure_from_learned_potential": {"lattice_angstrom": [[11.81, 0.0, 0.0], [0.0, 11.81, 0.0], [0.0, 0.0, 35.225]], "sites_fractional": [["In", 0.0102, 0.0187, 0.4122], ["In", 0.2678, 0.2266, 0.4162], ["In", 0.0477, 0.5025, 0.4286], ["In", 0.2637, 0.7738, 0.4129], ["In", 0.5025, 0.99, 0.4182], ["In", 0.7414, 0.2375, 0.4243], ["In", 0.4695, 0.4771, 0.428], ["In", 0.7926, 0.7801, 0.4243], ["P", 0.1419, 0.375, 0.3786], ["P", 0.3887, 0.1151, 0.372], ["P", 0.1258, 0.884, 0.3728], ["P", 0.388, 0.6273, 0.38], ["P", 0.6241, 0.381, 0.3845], ["P", 0.8713, 0.1392, 0.3762], ["P", 0.6394, 0.87, 0.3793], ["P", 0.8923, 0.6214, 0.3862], ["In", 0.0065, 0.2613, 0.3366], ["In", 0.2532, 0.004, 0.3325], ["In", 0.9981, 0.7461, 0.3368], ["In", 0.2566, 0.5058, 0.3366], ["In", 0.5083, 0.2574, 0.3363], ["In", 0.7508, 0.0036, 0.336], ["In", 0.5087, 0.7517, 0.3365], ["In", 0.7542, 0.5058, 0.3405], ["P", 0.125, 0.125, 0.2934], ["P", 0.375, 0.375, 0.2934], ["P", 0.125, 0.625, 0.2934], ["P", 0.375, 0.875, 0.2934], ["P", 0.625, 0.125, 0.2934], ["P", 0.875, 0.375, 0.2934], ["P", 0.625, 0.625, 0.2934], ["P", 0.875, 0.875, 0.2934], ["In", 0.0, 0.0, 0.2515], ["In", 0.25, 0.25, 0.2515], ["In", 0.0, 0.5, 0.2515], ["In", 0.25, 0.75, 0.2515], ["In", 0.5, 0.0, 0.2515], ["In", 0.75, 0.25, 0.2515], ["In", 0.5, 0.5, 0.2515], ["In", 0.75, 0.75, 0.2515], ["P", 0.125, 0.375, 0.2095], ["P", 0.375, 0.125, 0.2095], ["P", 0.125, 0.875, 0.2095], ["P", 0.375, 0.625, 0.2095], ["P", 0.625, 0.375, 0.2095], ["P", 0.875, 0.125, 0.2095], ["P", 0.625, 0.875, 0.2095], ["P", 0.875, 0.625, 0.2095], ["In", 0.0, 0.25, 0.1676], ["In", 0.25, 0.0, 0.1676], ["In", 0.0, 0.75, 0.1676], ["In", 0.25, 0.5, 0.1676], ["In", 0.5, 0.25, 0.1676], ["In", 0.75, 0.0, 0.1676], ["In", 0.5, 0.75, 0.1676], ["In", 0.75, 0.5, 0.1676], ["P", 0.125, 0.125, 0.1257], ["P", 0.375, 0.375, 0.1257], ["P", 0.125, 0.625, 0.1257], ["P", 0.375, 0.875, 0.1257], ["P", 0.625, 0.125, 0.1257], ["P", 0.875, 0.375, 0.1257], ["P", 0.625, 0.625, 0.1257], ["P", 0.875, 0.875, 0.1257], ["In", 0.0051, 0.9966, 0.0852], ["In", 0.2573, 0.2439, 0.0804], ["In", 0.0048, 0.5046, 0.079], ["In", 0.2502, 0.7488, 0.0825], ["In", 0.4997, 0.9943, 0.0807], ["In", 0.7542, 0.2475, 0.088], ["In", 0.5052, 0.4967, 0.084], ["In", 0.7525, 0.7477, 0.0818], ["P", 0.1398, 0.376, 0.036], ["P", 0.3823, 0.1183, 0.0355], ["P", 0.1265, 0.8789, 0.0408], ["P", 0.3812, 0.6248, 0.0414], ["P", 0.6467, 0.3783, 0.0473], ["P", 0.888, 0.136, 0.0484], ["P", 0.6308, 0.8718, 0.0368], ["P", 0.8801, 0.6365, 0.0356], ["In", 0.9933, 0.2595, 0.998], ["In", 0.2298, 0.0122, 0.9942], ["In", 0.9829, 0.794, 0.9949], ["In", 0.3047, 0.4665, 0.9978], ["In", 0.5518, 0.2346, 0.0037], ["In", 0.7659, 0.0196, 0.0057], ["In", 0.5194, 0.7227, 0.9964], ["In", 0.7644, 0.4891, 0.9954], ["Ga", 0.7379, 0.4708, 0.695], ["O", 0.5055, 0.7854, 0.684], ["O", 0.2098, 0.7592, 0.5215], ["O", 0.1166, 0.7261, 0.6031], ["O", 0.4358, 0.3535, 0.9839], ["O", 0.3105, 0.6537, 0.719], ["O", 0.8902, 0.7149, 0.8611], ["O", 0.3287, 0.6009, 0.4948], ["Zn", 0.8948, 0.7157, 0.9176], ["O", 0.2273, 0.4076, 0.8635], ["O", 0.5284, 0.7402, 0.5176], ["O", 0.7375, 0.0074, 0.6964], ["O", 0.7336, 0.482, 0.8411], ["O", 0.5072, 0.1652, 0.7049], ["O", 0.4996, 0.6492, 0.7735], ["O", 0.364, 0.2584, 0.8137], ["O", 0.1512, 0.8877, 0.724], ["O", 0.3796, 0.5253, 0.9476], ["Ga", 0.6557, 0.1256, 0.5821], ["Ga", 0.9675, 0.5892, 0.8476], ["O", 0.696, 0.7697, 0.7193], ["Ga", 0.5844, 0.5288, 0.8585], ["O", 0.7423, 0.6788, 0.796], ["Ga", 0.3957, 0.5557, 0.7486], ["Ga", 0.2456, 0.8181, 0.6013], ["O", 0.7544, 0.2148, 0.7279], ["O", 0.8945, 0.942, 0.9706], ["O", 0.9615, 0.3513, 0.4567], ["O", 0.638, 0.3693, 0.6735], ["O", 0.5835, 0.1693, 0.5336], ["O", 0.4369, 0.0108, 0.6335], ["O", 0.9791, 0.8784, 0.5241], ["O", 0.6575, 0.1202, 0.9733], ["Ga", 0.2011, 0.1296, 0.5482], ["O", 0.5553, 0.0862, 0.8397], ["O", 0.9936, 0.2491, 0.7507], ["Ga", 0.8839, 0.9534, 0.8044], ["Ga", 0.0447, 0.2286, 0.4758], ["O", 0.1175, 0.6359, 0.8379], ["O", 0.2519, 0.6742, 0.9087], ["Zn", 0.855, 0.2199, 0.6189], ["Ga", 0.4766, 0.0424, 0.737], ["Ga", 0.8429, 0.2169, 0.5219], ["O", 0.0036, 0.5084, 0.8916], ["Ga", 0.1259, 0.8888, 0.5352], ["O", 0.3543, 0.1489, 0.4658], ["O", 0.8029, 0.5773, 0.5106], ["Ga", 0.2154, 0.0271, 0.7164], ["O", 0.9003, 0.9138, 0.4445], ["O", 0.8053, 0.0941, 0.8035], ["Ga", 0.715, 0.0805, 0.8489], ["O", 0.8971, 0.6425, 0.5971], ["Ga", 0.6446, 0.6721, 0.7552], ["Ga", 0.5337, 0.6056, 0.5938], ["Ga", 0.6689, 0.8472, 0.5913], ["O", 0.9542, 0.7792, 0.6748], ["O", 0.1112, 0.1915, 0.5868], ["O", 0.128, 0.3468, 0.6906], ["Ga", 0.783, 0.518, 0.7913], ["Zn", 0.9942, 0.812, 0.7276], ["O", 0.1553, 0.9382, 0.5858], ["Ga", 0.7291, 0.9146, 0.736], ["Ga", 0.4059, 0.6387, 0.9118], ["O", 0.9169, 0.4094, 0.9741], ["O", 0.8835, 0.1753, 0.9581], ["O", 0.1747, 0.8642, 0.8676], ["O", 0.5007, 0.4005, 0.8402], ["O", 0.688, 0.7467, 0.4702], ["O", 0.3517, 0.9034, 0.4417], ["Ga", 0.4649, 0.2927, 0.7363], ["O", 0.2167, 0.0041, 0.5139], ["Ga", 0.3744, 0.7231, 0.5314], ["O", 0.7506, 0.7916, 0.9307], ["Zn", 0.4601, 0.1643, 0.6426], ["O", 0.6902, 0.2425, 0.8371], ["O", 0.3645, 0.9677, 0.7114], ["O", 0.5829, 0.737, 0.6154], ["Ga", 0.2577, 0.2661, 0.6777], ["O", 0.1871, 0.1244, 0.7578], ["O", 0.0384, 0.7577, 0.9399], ["O", 0.1768, 0.1287, 0.8421], ["O", 0.7472, 0.609, 0.6664], ["Zn", 0.1216, 0.2877, 0.8525], ["Ga", 0.0479, 0.3344, 0.5725], ["O", 0.0185, 0.5557, 0.6514], ["O", 0.7476, 0.8528, 0.6375], ["Ga", 0.1368, 0.787, 0.8207], ["O", 0.9353, 0.3354, 0.5357], ["Zn", 0.0647, 0.1102, 0.635], ["O", 0.7325, 0.9815, 0.5011], ["O", 0.3708, 0.8316, 0.5704], ["O", 0.467, 0.4447, 0.7198], ["Ga", 0.896, 0.2445, 0.7109], ["O", 0.6005, 0.9769, 0.5754], ["Ga", 0.5262, 0.2466, 0.8255], ["Ga", 0.515, 0.9672, 0.8094], ["O", 0.3953, 0.0398, 0.784], ["Ga", 0.2774, 0.132, 0.8012], ["Ga", 0.8919, 0.6548, 0.6526], ["O", 0.5123, 0.9741, 0.4889], ["O", 0.6465, 0.6759, 0.8707], ["O", 0.2465, 0.9124, 0.948], ["O", 0.5973, 0.9719, 0.7611], ["Ga", 0.5291, 0.4499, 0.9548], ["Ga", 0.1495, 0.2819, 0.7441], ["Ga", 0.6569, 0.6586, 0.9248], ["Zn", 0.4321, 0.983, 0.578], ["Ga", 0.8901, 0.9653, 0.495], ["O", 0.5672, 0.2506, 0.7739], ["O", 0.7238, 0.119, 0.6342], ["O", 0.0611, 0.5343, 0.4881], ["O", 0.0974, 0.1194, 0.9753], ["Ga", 0.6436, 0.6199, 0.5022], ["O", 0.5436, 0.5098, 0.4837], ["O", 0.2865, 0.7794, 0.796], ["O", 0.812, 0.3555, 0.7867], ["Ga", 0.4934, 0.4189, 0.6653], ["O", 0.9627, 0.3055, 0.8405], ["Ga", 0.3456, 0.4154, 0.8296], ["Zn", 0.9191, 0.4619, 0.501], ["O", 0.9968, 0.0285, 0.8961], ["O", 0.7675, 0.9123, 0.8398], ["Ga", 0.3472, 0.0038, 0.4828], ["O", 0.113, 0.1451, 0.4371], ["Ga", 0.0976, 0.0006, 0.8597], ["O", 0.8015, 0.1663, 0.5687], ["Ga", 0.0529, 0.5856, 0.599], ["Ga", 0.1742, 0.6371, 0.4898], ["Ga", 0.4629, 0.2369, 0.5571], ["Zn", 0.6685, 0.1653, 0.6847], ["O", 0.8704, 0.8904, 0.7572], ["O", 0.656, 0.3419, 0.9603], ["O", 0.8806, 0.4015, 0.696], ["O", 0.649, 0.566, 0.5614], ["Zn", 0.0226, 0.846, 0.6244], ["O", 0.2989, 0.8004, 0.6497], ["O", 0.6123, 0.1172, 0.4369], ["Zn", 0.1748, 0.5492, 0.8857], ["O", 0.9531, 0.987, 0.6291], ["O", 0.8131, 0.3304, 0.9027], ["Zn", 0.3079, 0.2879, 0.4917], ["Zn", 0.757, 0.9408, 0.919], ["O", 0.5192, 0.8299, 0.828], ["O", 0.7393, 0.0875, 0.9005], ["O", 0.5089, 0.7338, 0.9369], ["Ga", 0.0045, 0.4047, 0.6625], ["Ga", 0.4233, 0.4991, 0.5191], ["Ga", 0.8062, 0.3409, 0.8507], ["O", 0.3838, 0.31, 0.6521], ["Ga", 0.23, 0.7654, 0.7448], ["O", 0.8045, 0.5772, 0.9355], ["O", 0.1533, 0.6655, 0.4389], ["Ga", 0.6299, 0.8581, 0.5052], ["O", 0.3123, 0.5157, 0.7902], ["Zn", 0.3871, 0.6702, 0.6684], ["Ga", 0.6282, 0.1032, 0.4889], ["O", 0.7397, 0.2312, 0.4834], ["O", 0.6134, 0.5766, 0.9797], ["Zn", 0.1424, 0.5547, 0.7871], ["O", 0.4273, 0.6109, 0.8569], ["O", 0.3084, 0.2821, 0.7288], ["O", 0.0946, 0.7111, 0.7667], ["O", 0.5697, 0.5193, 0.91], ["Ga", 0.9823, 0.058, 0.9457], ["Ga", 0.4116, 0.8979, 0.6661], ["O", 0.9451, 0.118, 0.4971], ["O", 0.1979, 0.1189, 0.6732], ["O", 0.3372, 0.3747, 0.4456], ["O", 0.3536, 0.125, 0.5621], ["O", 0.1596, 0.2477, 0.5132], ["O", 0.1275, 0.3865, 0.7834], ["O", 0.4106, 0.591, 0.5624], ["O", 0.9415, 0.5228, 0.8005], ["Ga", 0.791, 0.6423, 0.5587], ["Ga", 0.7306, 0.2219, 0.779], ["Ga", 0.8147, 0.9925, 0.6518], ["Ga", 0.8925, 0.4504, 0.924], ["Ga", 0.6514, 0.7509, 0.6661], ["Ga", 0.1777, 0.8091, 0.9188], ["O", 0.7059, 0.5278, 0.7437], ["O", 0.0335, 0.9232, 0.8169], ["O", 0.1149, 0.4737, 0.5728], ["O", 0.4712, 0.5527, 0.6413], ["O", 0.5457, 0.2303, 0.6016], ["Ga", 0.744, 0.2192, 0.9376], ["O", 0.7374, 0.7903, 0.5493], ["Ga", 0.4217, 0.717, 0.8173], ["O", 0.9574, 0.3461, 0.617], ["Ga", 0.9713, 0.3568, 0.7905], ["Ga", 0.7459, 0.755, 0.8425], ["O", 0.9357, 0.1731, 0.6678], ["O", 0.3949, 0.3544, 0.533]]}, "structure_after_r2scan": {"lattice_angstrom": [[11.81, 0.0, 0.0], [0.0, 11.81, 0.0], [0.0, 0.0, 35.225]], "sites_fractional": [["In", 0.0017, 0.016, 0.412], ["In", 0.2563, 0.2216, 0.4161], ["In", 0.0327, 0.5002, 0.4278], ["In", 0.2536, 0.7654, 0.413], ["In", 0.4896, 0.985, 0.4175], ["In", 0.7299, 0.2316, 0.4245], ["In", 0.4575, 0.4696, 0.4264], ["In", 0.7825, 0.7816, 0.4215], ["P", 0.1339, 0.3732, 0.379], ["P", 0.3811, 0.1142, 0.3721], ["P", 0.1196, 0.881, 0.3735], ["P", 0.382, 0.6243, 0.38], ["P", 0.6179, 0.3779, 0.3846], ["P", 0.864, 0.1375, 0.3764], ["P", 0.6305, 0.8698, 0.3783], ["P", 0.8836, 0.6201, 0.3855], ["In", 0.0023, 0.2575, 0.3366], ["In", 0.2485, 0.9995, 0.3325], ["In", 0.9945, 0.7432, 0.3364], ["In", 0.2516, 0.5016, 0.3367], ["In", 0.5048, 0.2541, 0.3362], ["In", 0.7476, 0.001, 0.3356], ["In", 0.5038, 0.7477, 0.3359], ["In", 0.7498, 0.5023, 0.3399], ["P", 0.125, 0.125, 0.2934], ["P", 0.375, 0.375, 0.2934], ["P", 0.125, 0.625, 0.2934], ["P", 0.375, 0.875, 0.2934], ["P", 0.625, 0.125, 0.2934], ["P", 0.875, 0.375, 0.2934], ["P", 0.625, 0.625, 0.2934], ["P", 0.875, 0.875, 0.2934], ["In", 0.0, 0.0, 0.2515], ["In", 0.25, 0.25, 0.2515], ["In", 0.0, 0.5, 0.2515], ["In", 0.25, 0.75, 0.2515], ["In", 0.5, 0.0, 0.2515], ["In", 0.75, 0.25, 0.2515], ["In", 0.5, 0.5, 0.2515], ["In", 0.75, 0.75, 0.2515], ["P", 0.125, 0.375, 0.2095], ["P", 0.375, 0.125, 0.2095], ["P", 0.125, 0.875, 0.2095], ["P", 0.375, 0.625, 0.2095], ["P", 0.625, 0.375, 0.2095], ["P", 0.875, 0.125, 0.2095], ["P", 0.625, 0.875, 0.2095], ["P", 0.875, 0.625, 0.2095], ["In", 0.0, 0.25, 0.1676], ["In", 0.25, 0.0, 0.1676], ["In", 0.0, 0.75, 0.1676], ["In", 0.25, 0.5, 0.1676], ["In", 0.5, 0.25, 0.1676], ["In", 0.75, 0.0, 0.1676], ["In", 0.5, 0.75, 0.1676], ["In", 0.75, 0.5, 0.1676], ["P", 0.125, 0.125, 0.1257], ["P", 0.375, 0.375, 0.1257], ["P", 0.125, 0.625, 0.1257], ["P", 0.375, 0.875, 0.1257], ["P", 0.625, 0.125, 0.1257], ["P", 0.875, 0.375, 0.1257], ["P", 0.625, 0.625, 0.1257], ["P", 0.875, 0.875, 0.1257], ["In", 0.0041, 0.9973, 0.0856], ["In", 0.2536, 0.2456, 0.0801], ["In", 0.0034, 0.5023, 0.0803], ["In", 0.2476, 0.7511, 0.0831], ["In", 0.4966, 0.9949, 0.0809], ["In", 0.7513, 0.2506, 0.0874], ["In", 0.5052, 0.4945, 0.0824], ["In", 0.7491, 0.7495, 0.0833], ["P", 0.126, 0.3718, 0.0356], ["P", 0.3715, 0.1122, 0.0346], ["P", 0.1214, 0.878, 0.0404], ["P", 0.3705, 0.6224, 0.0418], ["P", 0.6427, 0.3724, 0.0436], ["P", 0.8825, 0.1322, 0.0486], ["P", 0.6215, 0.864, 0.0378], ["P", 0.8807, 0.6416, 0.0379], ["In", 0.9758, 0.2555, 0.9972], ["In", 0.2145, 0.0118, 0.9924], ["In", 0.9751, 0.796, 0.9951], ["In", 0.2865, 0.4684, 0.9985], ["In", 0.5353, 0.224, 0.0023], ["In", 0.7569, 0.0108, 0.0094], ["In", 0.507, 0.7169, 0.9969], ["In", 0.7595, 0.5069, 0.9993], ["Ga", 0.7088, 0.4604, 0.6956], ["O", 0.4805, 0.7743, 0.6858], ["O", 0.1919, 0.7516, 0.5215], ["O", 0.0947, 0.7101, 0.6057], ["O", 0.4253, 0.3644, 0.9936], ["O", 0.2827, 0.6413, 0.7205], ["O", 0.8643, 0.7059, 0.8617], ["O", 0.311, 0.5896, 0.4969], ["Zn", 0.8699, 0.7146, 0.9185], ["O", 0.198, 0.3957, 0.8635], ["O", 0.5112, 0.7303, 0.5144], ["O", 0.6991, 0.9901, 0.6941], ["O", 0.7041, 0.4686, 0.8404], ["O", 0.4806, 0.1546, 0.7059], ["O", 0.4718, 0.6395, 0.7744], ["O", 0.3391, 0.2472, 0.8129], ["O", 0.1244, 0.8749, 0.7236], ["O", 0.3557, 0.5046, 0.9444], ["Ga", 0.6371, 0.1121, 0.5818], ["Ga", 0.9402, 0.5792, 0.8483], ["O", 0.6715, 0.7591, 0.72], ["Ga", 0.5581, 0.518, 0.8596], ["O", 0.7149, 0.6683, 0.7965], ["Ga", 0.3686, 0.544, 0.7502], ["Ga", 0.2223, 0.8024, 0.6013], ["O", 0.731, 0.1891, 0.7281], ["O", 0.8779, 0.9374, 0.97], ["O", 0.9451, 0.348, 0.4555], ["O", 0.6092, 0.3545, 0.6759], ["O", 0.5652, 0.1569, 0.5338], ["O", 0.4166, 0.9981, 0.6339], ["O", 0.962, 0.875, 0.5239], ["O", 0.649, 0.101, 0.975], ["Ga", 0.1841, 0.1251, 0.5475], ["O", 0.531, 0.0769, 0.8394], ["O", 0.9664, 0.2375, 0.7512], ["Ga", 0.8575, 0.9442, 0.8034], ["Ga", 0.028, 0.2265, 0.4755], ["O", 0.09, 0.6254, 0.8381], ["O", 0.2261, 0.664, 0.9093], ["Zn", 0.8333, 0.2125, 0.6172], ["Ga", 0.4497, 0.0301, 0.7371], ["Ga", 0.8258, 0.2082, 0.5217], ["O", 0.9793, 0.4953, 0.8912], ["Ga", 0.1084, 0.8806, 0.5353], ["O", 0.3399, 0.1428, 0.4668], ["O", 0.7692, 0.5614, 0.5124], ["Ga", 0.1885, 0.0148, 0.7162], ["O", 0.8889, 0.9113, 0.4435], ["O", 0.7813, 0.0851, 0.8036], ["Ga", 0.6907, 0.0686, 0.849], ["O", 0.8754, 0.628, 0.5977], ["Ga", 0.6167, 0.6636, 0.7559], ["Ga", 0.5144, 0.5872, 0.5988], ["Ga", 0.642, 0.8298, 0.591], ["O", 0.9287, 0.7596, 0.6752], ["O", 0.0891, 0.1808, 0.586], ["O", 0.1048, 0.3376, 0.6917], ["Ga", 0.7537, 0.5066, 0.7911], ["Zn", 0.967, 0.7985, 0.7273], ["O", 0.1304, 0.9225, 0.587], ["Ga", 0.7011, 0.9054, 0.736], ["Ga", 0.3797, 0.6278, 0.9126], ["O", 0.8963, 0.406, 0.9753], ["O", 0.8667, 0.1741, 0.956], ["O", 0.149, 0.8549, 0.8669], ["O", 0.4727, 0.3887, 0.8419], ["O", 0.6754, 0.748, 0.4674], ["O", 0.3376, 0.8993, 0.4412], ["Ga", 0.4377, 0.28, 0.7382], ["O", 0.2027, 0.996, 0.5151], ["Ga", 0.3591, 0.7119, 0.532], ["O", 0.7233, 0.7851, 0.9315], ["Zn", 0.4301, 0.153, 0.6412], ["O", 0.667, 0.2327, 0.8372], ["O", 0.3377, 0.9565, 0.7112], ["O", 0.5515, 0.7281, 0.6171], ["Ga", 0.232, 0.2546, 0.679], ["O", 0.1592, 0.1123, 0.7573], ["O", 0.0157, 0.7518, 0.9393], ["O", 0.148, 0.1198, 0.8407], ["O", 0.719, 0.5972, 0.6669], ["Zn", 0.0902, 0.2785, 0.8517], ["Ga", 0.0283, 0.3256, 0.5713], ["O", 0.9911, 0.5334, 0.6527], ["O", 0.7248, 0.8369, 0.6365], ["Ga", 0.1086, 0.7759, 0.821], ["O", 0.9199, 0.3268, 0.5333], ["Zn", 0.0438, 0.1, 0.6345], ["O", 0.7178, 0.9735, 0.5016], ["O", 0.3494, 0.8207, 0.5707], ["O", 0.4375, 0.4318, 0.7214], ["Ga", 0.8673, 0.2361, 0.7119], ["O", 0.5801, 0.9635, 0.5756], ["Ga", 0.5024, 0.2371, 0.8265], ["Ga", 0.4878, 0.9575, 0.81], ["O", 0.3682, 0.0287, 0.784], ["Ga", 0.2504, 0.1222, 0.8006], ["Ga", 0.867, 0.6344, 0.6528], ["O", 0.498, 0.9668, 0.489], ["O", 0.6223, 0.6651, 0.8711], ["O", 0.2182, 0.9088, 0.9463], ["O", 0.5702, 0.9604, 0.7616], ["Ga", 0.5084, 0.4368, 0.955], ["Ga", 0.1211, 0.272, 0.7442], ["Ga", 0.6343, 0.6478, 0.9255], ["Zn", 0.4108, 0.9722, 0.5783], ["Ga", 0.875, 0.9605, 0.4939], ["O", 0.5432, 0.2414, 0.7748], ["O", 0.7083, 0.1096, 0.6343], ["O", 0.0355, 0.5354, 0.4878], ["O", 0.0807, 0.1168, 0.9732], ["Ga", 0.6289, 0.6215, 0.4949], ["O", 0.5293, 0.5063, 0.482], ["O", 0.2586, 0.7676, 0.7966], ["O", 0.7836, 0.3475, 0.7823], ["Ga", 0.4652, 0.4051, 0.6675], ["O", 0.9304, 0.2941, 0.8399], ["Ga", 0.3179, 0.4015, 0.8305], ["Zn", 0.8968, 0.4563, 0.4997], ["O", 0.9718, 0.0236, 0.895], ["O", 0.7393, 0.9018, 0.8376], ["Ga", 0.3319, 0.997, 0.4826], ["O", 0.1008, 0.1442, 0.4374], ["Ga", 0.0712, 0.9909, 0.8588], ["O", 0.783, 0.1532, 0.5678], ["Ga", 0.0302, 0.5694, 0.6013], ["Ga", 0.1575, 0.6281, 0.4902], ["Ga", 0.4467, 0.2275, 0.5572], ["Zn", 0.64, 0.1547, 0.6842], ["O", 0.8449, 0.8849, 0.7555], ["O", 0.6021, 0.3041, 0.9519], ["O", 0.8497, 0.3911, 0.6965], ["O", 0.6375, 0.5294, 0.5767], ["Zn", 0.0005, 0.8318, 0.6271], ["O", 0.2761, 0.7888, 0.6498], ["O", 0.6012, 0.1098, 0.4366], ["Zn", 0.1485, 0.5384, 0.8863], ["O", 0.9337, 0.9759, 0.6363], ["O", 0.7862, 0.3262, 0.9047], ["Zn", 0.294, 0.2838, 0.4916], ["Zn", 0.7308, 0.9376, 0.9249], ["O", 0.4899, 0.8209, 0.8289], ["O", 0.7143, 0.077, 0.9004], ["O", 0.4838, 0.7212, 0.9374], ["Ga", 0.9738, 0.3778, 0.6618], ["Ga", 0.4141, 0.4916, 0.5192], ["Ga", 0.7785, 0.3317, 0.8534], ["O", 0.3572, 0.2972, 0.6525], ["Ga", 0.2022, 0.7539, 0.7456], ["O", 0.7866, 0.5738, 0.9363], ["O", 0.1456, 0.6536, 0.4387], ["Ga", 0.6122, 0.8523, 0.5045], ["O", 0.2848, 0.5031, 0.7914], ["Zn", 0.3597, 0.6593, 0.6707], ["Ga", 0.6134, 0.096, 0.4887], ["O", 0.7221, 0.2249, 0.4839], ["O", 0.5992, 0.5694, 0.9792], ["Zn", 0.1142, 0.5428, 0.7879], ["O", 0.4026, 0.6006, 0.8578], ["O", 0.2822, 0.2685, 0.7299], ["O", 0.0662, 0.6995, 0.7667], ["O", 0.5546, 0.5072, 0.9109], ["Ga", 0.9632, 0.055, 0.9447], ["Ga", 0.388, 0.8858, 0.6664], ["O", 0.9293, 0.1129, 0.4959], ["O", 0.1742, 0.107, 0.673], ["O", 0.3273, 0.3682, 0.4454], ["O", 0.3344, 0.1186, 0.564], ["O", 0.1442, 0.2438, 0.5132], ["O", 0.0977, 0.3757, 0.7839], ["O", 0.4023, 0.5816, 0.5627], ["O", 0.9123, 0.5123, 0.8013], ["Ga", 0.7583, 0.6164, 0.5623], ["Ga", 0.7055, 0.2116, 0.7792], ["Ga", 0.786, 0.9757, 0.6514], ["Ga", 0.8694, 0.4437, 0.9254], ["Ga", 0.6261, 0.7401, 0.6669], ["Ga", 0.154, 0.8012, 0.918], ["O", 0.6745, 0.5194, 0.7438], ["O", 0.0061, 0.9117, 0.8164], ["O", 0.0989, 0.4623, 0.5743], ["O", 0.4416, 0.5398, 0.6446], ["O", 0.5268, 0.2152, 0.6023], ["Ga", 0.7198, 0.2041, 0.9372], ["O", 0.7087, 0.7663, 0.5499], ["Ga", 0.3945, 0.7066, 0.8184], ["O", 0.9281, 0.3427, 0.6129], ["Ga", 0.9406, 0.3469, 0.7903], ["Ga", 0.7201, 0.7456, 0.8431], ["O", 0.9282, 0.1946, 0.6665], ["O", 0.3844, 0.3467, 0.5327]]}, "definitions": "The barrier for holes is the channel's valence edge less the insulator's, and that for electrons is the insulator's conduction edge less the channel's. By our own rule, the glass's valence edge passes over one filled level for every 20 anions, which in oxides usually puts it 0.2 to 0.7 eV under the highest, and with nitrogen can put it further. Its conduction edge passes over up to as many empty levels that are spread over fewer than ten atoms.", "run_times": ["r²SCAN and HSE06 on the channel's crystal in our DFT code (8 atoms): 28 s on 16 vCPUs (AMD EPYC).", "melt, quench and vibrations of the glass with PET-MAD, 6 runs (132 atoms): 1,485 to 2,927 s each on 4 vCPUs (AMD EPYC, Intel Xeon).", "r²SCAN relaxation of the glass in our DFT code, 6 runs (132 atoms): 307 to 552 s each on 16 vCPUs (Intel Xeon).", "levels of the glass in our DFT code, once with HSE06 and twice with dielectric-dependent PBE0, 6 runs (132 atoms): 483 to 1,425 s each on 16 vCPUs (AMD EPYC, Intel Xeon).", "melt and quench of the insulator on the channel with PET-MAD, 10 runs (280 atoms): 836 to 1,885 s each on 16 vCPUs (AMD EPYC, Intel Xeon).", "r²SCAN relaxation of the stack in our DFT code, 10 runs (280 atoms): 402 to 756 s each on 16 vCPUs (Intel Xeon)."]}